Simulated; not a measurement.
{"formula": "C6H8FeN8O2S2", "space_group": "C2/c", "property": "refractive index and optical absorption", "method": {"name": "r²SCAN+rVV10 by independent particles, moved to HSE06's gap, without excitons, local fields, phonons or spin–orbit coupling", "program": "dft", "known_error": "We have no test on magnets, and in our tests on 54 other crystals with direct gaps over 1.2 eV, it missed the refractive index measured below the gap by 3% on average."}, "notes": ["The onsets share the error of HSE06's gap. In our tests on 44 magnetic insulators of 3d metals, HSE06 missed the measured gap, mostly an edge of absorption, by 0.7 eV on average, and was usually too wide.", "The remaining notes are on the crystal's structure and ground state.", "Without a U, the gap in r²SCAN+rVV10 of a compound with moments on an open d shell can be several times too narrow.", "r²SCAN+rVV10 can choose the wrong magnetic order, or give one to a crystal that really has none."], "caution": "Some of these results are doubtful; see the notes after them.", "structure": {"cell": {"a": 19.07, "b": 5.81, "c": 11.693, "beta": 112.07}, "sites": [["Fe", "4c", 0.25, 0.25, 0], ["C", "8f", 0.0841, 0.0953, 0.8523], ["C", "8f", 0.0852, 0.2094, 0.2431], ["C", "8f", 0.129, 0.4145, 0.5466], ["O", "8f", 0.2467, 0.4607, 0.8509], ["N", "8f", 0.0387, 0.0621, 0.2723], ["N", "8f", 0.1542, 0.047, 0.8715], ["N", "8f", 0.1551, 0.1458, 0.3031], ["N", "8f", 0.1745, 0.4595, 0.0358], ["H", "8f", 0.0653, 0.3526, 0.1798], ["H", "8f", 0.0636, 0.2339, 0.8926], ["H", "8f", 0.2175, 0.0513, 0.1895], ["H", "8f", 0.225, 0.3837, 0.3377], ["S", "8f", 0.0656, 0.2434, 0.5604]], "relaxed_in": "r²SCAN+rVV10", "starting_structure": "a measured one from the Crystallography Open Database"}, "values": {"refractive_index_at_long_wavelengths": 1.76, "electronic_permittivity": 3.11, "refractive_index_at_589_nm": 1.8, "refractive_index_at_589_nm_by_polarisation": {"perpendicular to the ab plane": 1.62, "along b": 1.8, "along a": 1.96}, "birefringence_at_long_wavelengths": 0.313, "birefringence_at_589_nm": 0.341, "abbe_number": 32, "onset_of_direct_absorption_at_1_per_μm_eV": 3.88, "onset_above_band_gap_eV": 0.74, "onset_of_direct_absorption_at_10_per_μm_eV": 5.31, "direct_absorption_at_589_nm_per_μm": 0, "efficiency_of_an_ideal_solar_cell_0.5_μm_thick_by_direct_absorption_percent": 0.6}, "ground_state": {"method": "r²SCAN+rVV10", "program": "dft", "energy_above_hull_meV_per_atom": 295, "magnetic_order": "ferromagnetic", "kind_of_order_is_decided_in_this_method": false}, "notes_on_the_results": {"notes": ["Every transition is moved up by 2.11 eV, which makes the least direct gap 3.16 eV, as in HSE06. The band gap in HSE06 is 3.13 eV, and without phonons nothing is absorbed between the two.", "The transition across r²SCAN+rVV10's least direct gap, at Γ, is forbidden or nearly so: its Kane energy 2|p|²/m is under 0.01 eV. The first transition at that point whose mean Kane energy is 1 eV or more lies 2.30 eV higher.", "Direct absorption that is under 1 per μm, but can still matter in a thick piece, begins at the least direct gap of 3.16 eV.", "Some polarisation reaches 1 per μm at 3.33 eV, but from 3.41 to 3.86 eV none does, and only at 4.07 eV do they all. The first polarisation lies at 32° from a and the last at 12° from c, 68° apart. In between, the strongest absorption falls back to 0.00 per μm, at 3.59 eV.", "Up to 10 eV, the mean ε₂, smoothed, has peaks of 0.28 at 4.1 eV, 2.6 at 5.5 eV and 7.4 at 8.2 eV.", "Sunlight (AM1.5G) offers 1.2 mA/cm² above the band gap of 3.13 eV, of which a film 500 nm thick on a mirror, with no reflection at its front, absorbs 0.3. With only the radiative loss of a perfect absorber with that gap, a film's efficiency would be 0.6%. That is as uncertain as the absorption near the edge.", "The shift exceeds the gap that it corrects, so the strength of the absorption near the edge is uncertain. Where that absorption is strong, the index is uncertain too, even at long wavelengths. In a magnet one shift for all transitions is crude, and those within an ion's own shell, which colour many such crystals, are missing. Local fields would lower the index and the absorption most for light polarised perpendicular to its chains.", "A weaker band lies below the main absorption, and the onset at 1 per μm may be either's.", "The remaining notes are on the crystal's structure and ground state.", "The magnetic order is undecided, since the lowest states are too close to rank with confidence."]}, "run_times": {"this_property": ["HSE06 single point with band energies (54 atoms, 16 k-points, bands at 4 k-points, spin-polarised): 88 s on 32 vCPUs (AMD EPYC).", "r²SCAN+rVV10 single point with independent-particle optics, 2 runs (54 atoms, 80 k-points, spin-polarised): 2.2 min (1 k-point for the optics, 76 empty bands) and 37 min (149 empty bands) on 16 vCPUs (AMD EPYC).", "Together these used 11 vCPU-hours."]}}